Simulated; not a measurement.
{"formula": "CrPd12Sb3", "space_group": "P4/mmm", "property": "orbital make-up of the electronic states", "method": {"name": "r²SCAN, with Löwdin's projections of the states", "program": "our DFT code", "known_error": "In our tests on 61 crystals, our DFT code and VASP agreed within 0.05 eV on a centre and 1 point on a share nine times in ten, but another choice of orbitals often changes a share by 10 to 60% of itself, and typically moves a centre by 0.1 eV, or by 0.3 for an early metal's d and 0.7 for a metal's p."}, "notes": ["Our DFT code projects the states on free atoms' orbitals, made orthogonal by Löwdin's method, and our own script averages over energy, so counts and shares are approximate.", "A shell's centre is the mean energy of the middle 80% of its filled states, over all its element's atoms, and its marks are the means around their 10% and 90% points. Its count includes its share of the bonds, so a formally empty shell has one too.", "Energies are from the Fermi level, and states are counted down to −12 eV, or −17 for Cr 3d, Sb 5s and Sb 5p. A shell may have gaps between its marks, so its centre is a mean and needn't be a level. Weight in a distant band can pull a mark far out, and the centre too.", "Densities of states are of both spins, and are converged to about 5%, except beside narrow peaks and in dips. Those at the Fermi level are averaged over about 0.1 eV, so beside a steep edge they take in its tail.", "The rest of the states lies in shells that aren't named, such as most elements' outer s, or in no orbital, as between the atoms. Most metals' empty p shells aren't projected on, so their neighbours' counts and shares take in part of that weight.", "These states are calculated without spin–orbit coupling, which would split Sb 5p.", "The remaining notes are on the crystal's structure and ground state.", "r²SCAN puts the magnetic metals Cr, Fe and Co too low in energy beside many of their compounds, so one that has been made can seem unstable, most of all where that element is among its competing phases.", "r²SCAN can give a metal moments that are too large, or that the real one lacks, and can choose the wrong order."], "structure": {"cell": {"a": 3.992, "c": 15.974}, "sites": [["Cr", "1a", 0, 0, 0], ["Pd", "1c", 0.5, 0.5, 0], ["Pd", "1d", 0.5, 0.5, 0.5], ["Pd", "2h", 0.5, 0.5, 0.2513], ["Pd", "4i", 0, 0.5, 0.1211], ["Pd", "4i", 0, 0.5, 0.3747], ["Sb", "1b", 0, 0, 0.5], ["Sb", "2g", 0, 0, 0.2389]], "relaxed_in": "r²SCAN", "starting_structure": "a calculated one from the Alexandria database"}, "values": {"filled_shells": {"Cr 3d": {"electrons_per_atom": 4.8, "centre_eV": -1.47, "lower_mark_eV": -4.0, "upper_mark_eV": -0.2}, "Pd 4d": {"electrons_per_atom": 9.4, "centre_eV": -2.97, "lower_mark_eV": -5.0, "upper_mark_eV": -1.1}, "Sb 5s": {"electrons_per_atom": 1.6, "centre_eV": -10.04, "lower_mark_eV": -11.6, "upper_mark_eV": -1.8}, "Sb 5p": {"electrons_per_atom": 3.0, "centre_eV": -5.01, "lower_mark_eV": -6.6, "upper_mark_eV": -1.5}}, "states_at_the_fermi_level_per_eV_per_atom": 0.3, "mean_states_per_eV_per_atom_in_ranges_from_the_fermi_level": {"−1.5 to 0 eV": 0.91, "−0.3 to 0 eV": 0.61, "0 to 0.3 eV": 0.42, "0 to 1.5 eV": 0.44}, "shares_at_the_fermi_level_percent": {"Pd 4d": 51, "Cr 3d": 20, "Sb 5p": 17, "Sb 5s": 1, "the rest": 11}, "states_at_the_fermi_level_per_eV_per_atom_of_its_element": {"Cr 3d": 0.95, "Pd 4d": 0.2, "Sb 5s": 0.02, "Sb 5p": 0.27}}, "ground_state": {"method": "r²SCAN", "program": "our DFT code", "energy_above_hull_meV_per_atom": 38, "magnetic_order": "antiferromagnetic"}, "notes_on_the_results": {"notes": ["Within 1.5 eV of the Fermi level the density of states, per eV and atom and averaged over about 0.1 eV, is highest (1.58) at the lower end of that range. Within 1.5 eV of the Fermi level it is lowest (0.30) at the Fermi level."]}, "run_times": {"this_property": ["Our DFT code, r²SCAN single point with density of states (32 atoms, 7×7×7 k-mesh, 12×12×12 k-mesh for the density of states, spin-polarised): 13 min on 16 vCPUs (Intel Xeon)."]}}